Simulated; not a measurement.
{"formula": "Ba3ZnTa2O9", "space_group": "P-3m1", "property": "refractive index and optical absorption", "method": {"name": "r²SCAN by independent particles, moved to HSE06's gap, without excitons, local fields, phonons or spin–orbit coupling", "program": "dft", "known_error": "In our tests on 54 crystals with direct gaps over 1.2 eV, it missed the refractive index measured below the gap by 3% on average, while Abbe numbers were about a quarter too high, and absorption near the edge was often only half the measured."}, "notes": ["The onsets share the error of HSE06's gap. In our tests on 35 oxides of early transition metals to which it gave over 4 eV, HSE06's gap was always wider than the measured one, mostly an edge of absorption, by 1.0 eV on average.", "The remaining notes are on the crystal's structure and ground state.", "In a wide-gap oxide of Ti, V, Nb, Ta, Mo or W, the gap in r²SCAN is typically 0 to 15% below the measured edge of absorption, by our tests.", "With spin–orbit coupling a gap in r²SCAN is usually too narrow, so it needn't be nearer the real one than the gap without."], "caution": "Some of these results are doubtful; see the notes after them.", "values": {"refractive_index_at_long_wavelengths": 2.06, "electronic_permittivity": 4.26, "refractive_index_at_589_nm": 2.11, "refractive_index_at_589_nm_by_polarisation": {"across c": 2.11, "along c": 2.1}, "birefringence_at_long_wavelengths": 0.014, "birefringence_at_589_nm": 0.016, "abbe_number": 36, "onset_of_direct_absorption_at_1_per_μm_eV": 5.26, "onset_above_band_gap_eV": 0.27, "onset_of_direct_absorption_at_10_per_μm_eV": 5.46, "direct_absorption_at_589_nm_per_μm": 0, "efficiency_of_an_ideal_solar_cell_0.5_μm_thick_by_direct_absorption_percent": 0.0}, "structure": {"cell": {"a": 5.784, "c": 7.115}, "sites": [["Ba", "1a", 0, 0, 0], ["Ba", "2d", "1/3", "2/3", 0.3384], ["Zn", "1b", 0, 0, 0.5], ["Ta", "2d", "1/3", "2/3", 0.8245], ["O", "3e", 0.5, 0, 0], ["O", "6i", 0.1724, 0.8276, 0.6765]], "relaxed_in": "r²SCAN", "starting_structure": "a calculated one from the Materials Project"}, "ground_state": {"method": "r²SCAN", "program": "dft", "energy_above_hull_meV_per_atom": 0, "magnetic_order": "none"}, "notes_on_the_results": {"notes": ["Every transition is moved up by 1.00 eV, which makes the least direct gap 5.16 eV, as in HSE06. The band gap in HSE06 is 4.99 eV, and without phonons nothing is absorbed between the two.", "The transition across r²SCAN's least direct gap, at Γ, is weak: its Kane energy 2|p|²/m is 0.05 eV, as a mean over polarisations (0.07 across c and 0.00 along c). That is summed over the 2 transitions within about 0.03 eV of the lowest. The first transition at that point whose mean Kane energy is 1 eV or more lies 0.17 eV higher.", "Up to 12 eV, the mean ε₂, smoothed, has peaks of 6.0 at 7.3 eV, 4.0 at 8.2 eV and 5.4 at 9.9 eV.", "Spin–orbit coupling, which is left out, narrows the least direct gap by 0.12 eV, and may move the onsets by as much."]}, "run_times": {"this_property": ["HSE06 single point with band energies (15 atoms, 36 k-points, bands at 3 k-points): 15 s on 16 vCPUs (AMD EPYC).", "r²SCAN single point with independent-particle optics, 2 runs (15 atoms, 100 k-points): 9 s (1 k-point for the optics, 52 empty bands) and 7.6 min (70 empty bands) on 4 vCPUs (AMD EPYC).", "Together these used 35 vCPU-minutes."]}}